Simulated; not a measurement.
{"formula": "BaAu2F8", "space_group": "I422", "property": "band gap under pressure", "method": {"name": "r²SCAN, from cells of slightly less and more volume with the shape and atoms relaxed, at 0 K", "program": "dft", "known_error": "In our tests of r²SCAN on nine mostly stiff crystals without moments, the gap's dE/d ln V was on average 1.0 eV from the measured one and its dE/dP 7 meV per GPa, though a soft crystal's error per GPa can be many times that."}, "notes": ["The slopes leave out spin–orbit coupling, which can change them.", "The remaining notes are on the crystal's structure and ground state.", "In our tests on compounds of Rh, Ir, Pd, Pt or Au with oxygen or a halogen, the gap in r²SCAN was typically 30 to 50% narrower than HSE06's, which may itself be too wide.", "With spin–orbit coupling a gap in r²SCAN is usually too narrow, so it needn't be nearer the real one than the gap without."], "caution": "Some of these results are doubtful; see the notes after them.", "structure": {"cell": {"a": 5.823, "c": 11.927}, "sites": [["Ba", "2a", 0, 0, 0], ["Au", "4d", 0, 0.5, 0.25], ["F", "16k", 0.163, 0.3303, 0.8643]], "relaxed_in": "r²SCAN", "starting_structure": "a calculated one from the Alexandria database"}, "values": {"gap_slope_with_pressure_meV_per_GPa": -22.4, "gap_slope_with_log_volume_eV": 0.58, "least_direct_gap_slope_with_log_volume_eV": 0.38, "hydrostatic_bulk_modulus_GPa": 25.7}, "ground_state": {"method": "r²SCAN", "program": "dft", "energy_above_hull_meV_per_atom": 23, "band_gap_eV": 2.89, "band_gap_with_spin_orbit_eV": 2.78, "magnetic_order": "none"}, "notes_on_the_results": {"notes": ["With 2% less and more volume (steps of 0.02 in ln V), and the shape and atoms relaxed, the pressure changes by +0.55 and −0.48 GPa, which is a bulk modulus of 25.7 GPa. Each 1% of volume changes a by 0.46% and c by 0.08%.", "The r²SCAN gap changes by −12 meV when squeezed and by +11 meV when stretched, so dE/d ln V is 0.58 eV and dE/dP is −22.4 meV per GPa.", "The least direct gap changes by −8 meV when squeezed and by +7 meV when stretched, so its dE/d ln V is 0.38 eV and its dE/dP is −14.9 meV per GPa.", "A slope of under 1 eV in the volume is within the method's error, so even its sign is unsure.", "The remaining notes are on the crystal's structure and ground state.", "The crystal lies 23 meV per atom above another structure of this formula, a measured one (COD 1510360) in space group I-4."]}, "run_times": {"this_property": ["r²SCAN relaxation in a fixed cell, 5 runs (11 atoms, 200 k-points): from 7 s (2 steps) to 14 s (4 steps) on 16 vCPUs, summing to 51 s.", "r²SCAN single point with band energies, 3 runs (11 atoms, 75 k-points, bands at 38 k-points): 14 to 16 s each on 4 vCPUs (AMD EPYC), summing to 45 s.", "Together these used 17 vCPU-minutes."]}}